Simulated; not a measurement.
{"formula": "CuInSe2", "space_group": "I-42d", "property": "the gap and the moments in HISS, a hybrid with two range separations", "method": {"name": "a middle-range hybrid, starting from the crystal as relaxed in r²SCAN", "program": "dft", "run_in": "HISS", "in_general": "HISS has exact exchange only at middle range (Lucero et al., 2012). Spin–orbit coupling and zero-point motion are left out. Allowing for those, in our tests it usually beat HSE06 in main-group semiconductors above 1.5 eV (tetrahedral ones mostly within 0.3), copper and silver halides, and wide-gap ionic crystals, though there it stays too narrow. Narrower gaps were too wide, and transition-metal oxides' by up to 3 eV. The DFT code gives the levels and the moments, and our own scripts find the band edges among them.", "caveats": ["The authors of HISS fitted its three parameters partly to the band gaps of a small set of solids, and this crystal may have been among them."]}, "notes": ["The DFT code calculated the crystal as relaxed in r²SCAN, with no atom moved, in HISS, which has exact exchange only at middle range, on PBE: at most 36%, where two electrons are 0.8 Å apart, and none where they meet or are far apart."], "structure": {"cell": {"a": 5.803, "c": 11.672}, "sites": [["Cu", "4a", 0, 0, 0], ["In", "4b", 0, 0, 0.5], ["Se", "8d", 0.2203, 0.25, 0.125]], "relaxed_in": "r²SCAN", "starting_structure": "a measured one from the Crystallography Open Database"}, "values": {"band_gap_by_HISS_in_eV": 1.16, "excess_of_the_least_direct_gap_over_the_band_gap_by_HISS_in_eV": 0}, "notes_on_the_results": {"notes": ["Band gap (HISS): 1.16 eV, direct, at Γ.", "Band gap (r²SCAN): none, or under 0.05 eV, as the valence and conduction bands touch or nearly do. They are at most 0.04 eV apart, and the search goes no further. The density of states at the Fermi level, averaged over about 0.1 eV, is under 0.02 per eV per atom."]}, "run_times": {"this_calculation": ["HISS single point with band energies, 2 runs (8 atoms, 75 k-points): 75 s (bands at 3 k-points) and 84 s (bands at 1 k-point) on 16 vCPUs (Intel Xeon)."]}}